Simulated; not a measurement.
{"material": "amorphous Ge₁₅Te₅₀S₃₅", "nominal_atomic_percent": {"Ge": 15.0, "S": 35.0, "Te": 50.0}, "how_its_cells_were_made": "A learned potential (a NEP) cooled 6 melts of about 100 atoms (starting temperature 1200 K) at 0.7 K/ps, under 0.3 GPa, and another, PET-MAD, annealed them. VASP, in r²SCAN+rVV10 without spin, then relaxed each glass's atoms and volume at 0 K. The melts were cooled under a load, which was chosen to bring six trial glasses near their measured densities. So fast a quench leaves more disorder than a real glass has, and the composition may really crystallise or unmix.", "caution": "Some of these results are doubtful; see the notes after them.", "cell": "Number 4 of 6. One cell's values scatter about the glass's.", "atoms_in_the_cell": {"Ge": 15, "S": 35, "Te": 50}, "structure": {"method": "A learned potential's quench, last relaxed in r²SCAN+rVV10 by our DFT code.", "cubic_cell_side_angstrom": 14.71, "positions_angstrom": {"Ge": [[7.3, 14.37, 6.7], [11.33, 10.89, 2.82], [8.32, 12.92, 11.06], [9.18, 10.24, 12.93], [2.46, 12.4, 7.98], [9.08, 2.55, 8.27], [8.24, 10.0, 9.28], [9.04, 8.99, 0.93], [6.69, 0.94, 9.97], [4.96, 9.99, 7.37], [5.44, 13.96, 12.69], [7.79, 5.08, 6.22], [7.64, 7.97, 6.62], [10.91, 13.75, 2.85], [7.37, 13.2, 3.95]], "S": [[11.48, 12.38, 1.16], [8.1, 12.43, 5.93], [3.51, 0.99, 6.45], [9.82, 12.33, 12.59], [8.92, 8.92, 11.12], [9.35, 9.89, 2.97], [10.68, 2.82, 9.8], [5.04, 1.1, 11.45], [6.04, 9.57, 9.3], [0.87, 12.8, 6.46], [6.12, 0.14, 4.85], [4.4, 12.07, 6.8], [9.27, 0.67, 7.09], [8.46, 6.78, 4.94], [8.81, 14.44, 2.74], [11.35, 12.32, 4.53], [6.84, 6.29, 7.88], [5.97, 14.19, 8.47], [6.37, 11.77, 2.62], [2.55, 14.19, 9.3], [7.03, 2.96, 9.07], [12.08, 0.92, 2.94], [10.75, 9.24, 14.16], [3.21, 10.69, 1.48], [9.32, 9.04, 7.58], [9.71, 4.24, 6.93], [6.25, 12.24, 11.48], [6.64, 3.42, 5.36], [5.16, 5.86, 0.53], [8.92, 12.09, 9.08], [13.03, 9.5, 2.92], [6.15, 9.29, 5.62], [6.87, 14.37, 14.36], [7.52, 10.13, 14.41], [8.6, 0.39, 10.98]], "Te": [[2.12, 10.54, 9.71], [12.58, 12.04, 9.87], [10.46, 4.75, 13.18], [14.01, 4.55, 7.53], [14.31, 13.54, 11.82], [5.13, 0.21, 1.31], [13.89, 1.12, 10.2], [8.6, 6.56, 1.54], [0.81, 8.55, 14.68], [7.65, 3.28, 3.11], [13.79, 8.28, 8.72], [4.59, 9.11, 13.06], [2.69, 8.7, 7.62], [4.19, 6.45, 5.8], [11.76, 4.48, 4.11], [1.12, 2.12, 3.28], [2.47, 14.31, 3.34], [3.89, 6.52, 9.94], [12.71, 2.37, 14.13], [13.24, 9.81, 11.58], [9.93, 5.03, 10.55], [10.49, 0.8, 13.99], [5.07, 4.62, 11.62], [14.36, 5.77, 11.33], [1.55, 1.21, 7.96], [11.95, 6.42, 7.78], [3.1, 4.52, 7.52], [13.8, 5.46, 2.61], [2.92, 5.85, 3.46], [13.64, 6.72, 13.84], [2.36, 7.8, 11.99], [14.33, 11.04, 13.84], [1.5, 0.39, 13.44], [4.29, 8.35, 0.99], [3.17, 4.44, 13.58], [3.27, 2.91, 5.01], [13.89, 0.6, 1.28], [12.86, 2.65, 5.89], [12.39, 8.32, 5.02], [0.47, 7.09, 4.42], [12.48, 14.58, 8.27], [1.09, 10.94, 4.93], [3.19, 12.9, 13.44], [7.17, 5.95, 13.94], [1.13, 3.48, 11.93], [5.41, 2.94, 1.52], [8.6, 2.95, 14.22], [0.36, 12.63, 2.79], [12.78, 10.35, 7.15], [4.05, 11.34, 3.6]]}}, "density": {"method": "The volume that VASP's r²SCAN+rVV10 gave after the learned potential's quench.", "known_error": "It was about 4% under the measured density in 32 chalcogenide glasses and films.", "g_per_cm3": 4.48}, "thermal_conductivity": {"method": "Calculated by the harmonic theory of Allen and Feldman, in r²SCAN+rVV10 without spin, by our plane-wave PAW DFT code. That relaxed the cell's atoms again at its volume, to 0.003 eV/Å, and found its force constants by perturbation theory, at 300 eV and Γ. They were interpolated to 4×4×4 wavevectors. The long-ranged forces of the Born charges are left out in this cell, where the filled and empty levels at that k-point, which may be a defect's, lie within 0.5 eV, and the levels there are smeared by 0.05 eV. A mode's diffusivity sums its couplings to the others by the heat flux, and we gave that sum's delta function a Gaussian's standard deviation of 0.39 meV, which is four spacings of the lower half of the modes. The modes have Bose–Einstein statistics, and the structure is frozen at every temperature. Anharmonicity, the long free paths of sound waves, any electrons' heat and a film's interfaces are left out.", "known_error": "It usually reads low, and it failed its check on changes. For about 35 chalcogenide glasses and films at room temperature, it gave a median of about 0.75 of the measured value, and 0.6 to 1.15 for eight in ten. Most bulk selenides read about 0.7, as did Ge₂Sb₂Te₅, the best-measured film, while one laboratory's films and two Te-rich glasses mostly read high. It followed the changes among bulk Ge–Ga–Se glasses, but among like tellurides it did worse than assuming none. Other temperatures are unchecked, and many such glasses soften or crystallise below 600 K.", "cautions": ["Some of these results are doubtful; see the notes after them."], "at_300_k_w_per_m_k": 0.147, "along_x_y_and_z_at_300_k_w_per_m_k": [0.119, 0.174, 0.148], "by_temperature_w_per_m_k": {"100 K": 0.134, "150 K": 0.141, "200 K": 0.144, "250 K": 0.146, "300 K": 0.147, "400 K": 0.148, "500 K": 0.149, "600 K": 0.149}, "notes_on_the_results": {"cautions": ["In this cell, some interpolated modes away from Γ are imaginary, and are left out.", "In this cell, halving or doubling the Gaussian changes the value at 300 K by 17%.", "In this cell, halving or doubling the Gaussian changes the value at 100 K by 19%."]}}, "notes_on_the_results": {"caution": ["Some or all of this glass's cells have partly unmixed, into domains about as wide as a cell. So the values can depend on the cell's size, and needn't be a uniform glass's. "]}, "run_times": ["r²SCAN+rVV10 relaxation, perturbation theory and Allen–Feldman sums in our DFT code (100 atoms): 1,020 s on 16 vCPUs (AMD EPYC)."]}